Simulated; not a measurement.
{"interface": "Mo(110) under a silica sheet that faces it with 2 metal-bound oxygens and 2 hydroxyl groups", "series": ["Mo(110) under sheets of methylated silica", "Metals under a silica sheet that faces them with 2 metal-bound oxygens and 2 hydroxyl groups"], "model": "One (111) layer of cristobalite, Si8O12 in a cell, with four methyl groups on its far side, stands for a low-k film. It takes the lattice of a slab of four metal layers, of which two are held. A real film is amorphous, porous and thicker, and a deposited metal can react with it.", "method": "Plane-wave PAW calculations in the DFT code, at 0 K and with no zero-point energy, in a cell 30 Å high with a dipole correction, and a smooth cutoff centred on 570 eV. The structures were relaxed in r²SCAN+rVV10, with 3×3 k-points and 0.25 eV of Gaussian smearing. The values are single points on those, at that lattice. The functionals have 4×4 or 5×5 k-points and 0.2 eV of Gaussian smearing, extrapolated to none, and a search for lower electronic states. The RPA is on PBEsol's orbitals, without spin, on 3×3 k-points with 0.1 eV of Fermi–Dirac smearing and a screening cutoff of 200 eV. H2 has a box of its own, about 11 Å wide, and in the RPA only Γ, with fixed occupations.", "search": "The learned potential PET-MAD and D3 relaxed 96 random starts of the sheet on the metal, and 48 of the free one. r²SCAN+rVV10 then relaxed 5 and 3 of the low forms in which the sheet stayed whole, and the lowest of each counts. No reaction of the groups was searched for.", "known_errors": "With 2×2 k-points, or a screening cutoff of 150 eV, the RPA's values moved by up to 0.014 J/m² (4%) in three cases on Ru, and by up to 0.026 (14%) in two on Cu. Finer runs than ours didn't finish. With a methylated sheet raised by 4.5 Å, on Ru and on Cu, it gave within 0.003 J/m² of zero. In five cases another random search moved r²SCAN+rVV10's value by under 1% in four, and by 0.04 J/m² (14%) in one. One sheet lacks the dispersion of a thicker film's deeper layers, so its works are probably low.", "lab_check": "This sort has had no lab check, as a brief search found no measured work of adhesion on a low-k film. The nearest value that we have, compared after ours were known, is 0.8 J/m² for solid Cu on SiO2 at 500 °C (Furuya 1995, doi:10.1063/1.360604, from its abstract). For Cu under the hydroxylated sheet the RPA is 82% below that, and r²SCAN+rVV10 63%, though that silica's surface groups are unknown to us.", "doubts": ["Some of these results are doubtful; see the notes after them."], "result": {"quantity": "the energy gained when the hydroxylated sheet binds to the metal and releases H2, in J/m²", "about": "It's against the bare metal and the free sheet with all its hydroxyls, each relaxed on that lattice, with the lost hydrogen as H2. So it's a reaction's energy, and not the work of breaking the bonds.", "values": {"r²SCAN+rVV10": 0.803, "r²SCAN": 0.54, "rev-vdW-DF2": 0.682, "RPBE+D4": 0.801, "RPA": 0.598}}, "r²SCAN+rVV10": {"area_A2": 83.8, "shortest_distance_to_the_metal_A": {"H": 2.5, "O": 2.17, "Si": 3.32}, "work_function_eV": {"bare": 4.76, "covered, which includes the sheet's own dipole": 2.62}, "free_sheets_vacuum_level_on_its_far_side_less_its_near_sides_eV": -1.07, "bader_charge_of_the_sheet_e": -1.65}, "structure": {"about": "Relaxed in r²SCAN+rVV10, in Å.", "cell": [[5.445, 7.7, 0.0], [-7.26, 5.133, 0.0], [0.0, 0.0, 30.0]], "atoms": ["Mo -3.630 2.567 7.500", "Mo -4.537 1.283 9.723", "Mo -5.430 -0.018 11.961", "Mo -6.360 -1.232 14.057", "Mo -4.537 5.133 7.500", "Mo -5.445 3.850 9.723", "Mo -6.352 2.566 11.950", "Mo -7.198 1.293 14.101", "Mo 0.000 -0.000 7.500", "Mo -0.907 -1.283 9.723", "Mo -1.818 -2.561 11.974", "Mo -2.779 -3.834 14.047", "Mo -0.907 2.567 7.500", "Mo -1.815 1.283 9.723", "Mo -2.721 -0.011 11.926", "Mo -3.599 -1.312 14.203", "Mo -1.815 5.133 7.500", "Mo -2.722 3.850 9.723", "Mo -3.621 2.572 11.969", "Mo -4.475 1.239 14.030", "Mo -2.722 7.700 7.500", "Mo -3.630 6.417 9.723", "Mo -4.528 5.135 11.928", "Mo -5.404 3.791 14.152", "Mo 1.815 2.567 7.500", "Mo 0.907 1.283 9.723", "Mo 0.008 -0.009 11.969", "Mo -0.963 -1.198 14.110", "Mo 0.907 5.133 7.500", "Mo 0.000 3.850 9.723", "Mo -0.900 2.577 11.951", "Mo -1.736 1.271 14.108", "Mo 0.000 7.700 7.500", "Mo -0.907 6.417 9.723", "Mo -1.820 5.134 11.981", "Mo -2.824 3.890 14.127", "Mo -0.907 10.267 7.500", "Mo -1.815 8.983 9.723", "Mo -2.717 7.688 11.943", "Mo -3.598 6.397 14.201", "Mo 3.630 5.133 7.500", "Mo 2.722 3.850 9.723", "Mo 1.833 2.561 11.963", "Mo 0.986 1.247 14.044", "Mo 2.722 7.700 7.500", "Mo 1.815 6.417 9.723", "Mo 0.916 5.131 11.942", "Mo 0.014 3.799 14.130", "Si -1.578 10.478 17.224", "Si 1.171 9.374 18.473", "O -0.184 9.838 17.722", "O -2.803 9.489 17.634", "O -1.932 11.848 18.011", "O -1.532 10.691 15.623", "C 1.392 10.365 20.007", "H 2.336 10.138 20.505", "H 1.368 11.433 19.782", "H 0.578 10.142 20.701", "Si 3.820 10.225 17.181", "Si 5.868 8.189 18.401", "O 5.111 9.308 17.508", "O 2.435 9.412 17.438", "O 3.750 11.429 18.245", "O 3.901 10.693 15.636", "C 5.560 8.506 20.191", "H 4.496 8.401 20.420", "H 6.112 7.806 20.822", "H 5.867 9.519 20.458", "Si -4.019 6.626 18.037", "Si -1.362 5.195 18.815", "O -2.730 6.073 18.839", "O -5.240 5.583 18.069", "O -4.537 7.975 18.770", "O -3.605 6.881 16.476", "H -2.941 7.587 16.299", "C -0.718 5.094 20.537", "H -1.467 4.661 21.204", "H 0.180 4.474 20.578", "H -0.458 6.085 20.918", "Si 1.212 6.441 17.976", "Si 3.388 4.325 18.870", "O 2.196 5.413 18.733", "O -0.266 5.835 17.798", "O 1.084 7.790 18.867", "O 1.810 6.782 16.491", "H 2.400 7.561 16.423", "C 4.232 4.555 20.489", "H 4.686 5.546 20.555", "H 3.529 4.449 21.318", "H 5.018 3.806 20.614"]}, "notes_on_the_results": {"doubts": ["In RPBE+D4 the DFT code warned of dispersion_reference_change.", "In RPA the DFT code warned of large_rpa_mesh_correction."]}, "run_times": ["r²SCAN+rVV10 relaxation of a bulk crystal, in the DFT code (2 atoms): 9 s on 8 vCPUs (AMD EPYC).", "r²SCAN+rVV10 relaxation, in the DFT code, 5 runs (2 to 48 atoms): 8 to 13 s each on one H200.", "relaxations with the learned potential PET-MAD and D3, and not DFT, 2 runs (44 to 90 atoms): 205 to 439 s each on 16 vCPUs (AMD EPYC, Intel Xeon).", "r²SCAN+rVV10 relaxation, in the DFT code, 5 runs (90 atoms): 142 to 267 s each on 16 vCPUs (AMD EPYC).", "r²SCAN+rVV10 single point, in the DFT code, 3 runs (44 to 90 atoms): 42 to 421 s each on 32 vCPUs (AMD EPYC).", "r²SCAN+rVV10 single point, in the DFT code, 2 runs (2 to 48 atoms): 8 to 38 s each on one H200.", "r²SCAN single point, in the DFT code (90 atoms): 353 s on 32 vCPUs (AMD EPYC).", "r²SCAN single point, in the DFT code, 3 runs (2 to 48 atoms): 9 to 36 s each on one H200.", "rev-vdW-DF2 single point, in the DFT code (90 atoms): 201 s on 32 vCPUs (AMD EPYC).", "rev-vdW-DF2 single point, in the DFT code, 3 runs (2 to 48 atoms): 10 to 27 s each on one H200.", "RPBE+D4 single point, in the DFT code (90 atoms): 200 s on 32 vCPUs (AMD EPYC).", "RPBE+D4 single point, in the DFT code, 3 runs (2 to 48 atoms): 10 to 25 s each on one H200.", "RPA@PBEsol single point, in the DFT code, 4 runs (2 to 90 atoms): 9 to 448 s each on one H200."]}